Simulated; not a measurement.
{"reaction": "[GaI]2 → 2 GaI", "what": "Splitting the dimer of gallium monoiodide, in the gas", "about": "Each species is calculated as one uncharged molecule in vacuum, in its lowest form found, whatever its form in a real solid, liquid or vapour. Molecules are chosen to fill series, and some have never been made.", "series": ["Splitting the dimer of MI, in the gas", "Splitting the dimer of GaZ, in the gas"], "method": {"program": "The DFT code, in Gaussian basis sets, with all electrons and scalar relativity (X2C).", "structures": "Shapes, conformers and spins were searched with the learned potential OrbMol-v2. The lowest few of each spin were then relaxed in PBE0-D3(BJ), which also gave the harmonic vibrations. That used x2c-TZVPPall on C and H, and the energies' basis on other atoms.", "energies": "Single points on those structures, each with a search for lower electronic states, in x2c-TZVPPall (quadruple zeta from K on) with added diffuse functions, and with no counterpoise correction. Open shells are unrestricted, and so is a singlet where that lowers it. Each species has the spin that is lowest in ωB97M-V, which is the main method. ωB97M(2) is a double hybrid.", "CCSD(T)": "On restricted Hartree–Fock orbitals, in x2c-TZVPPall, plus MP2's change on going to x2c-QZVPPall with added diffuse functions. Hf to Hg instead have cc-pwCVTZ-PP and cc-pwCVQZ-PP, with core potentials. The valence is correlated, with any shells just under it, and the rest is frozen. It isn't extrapolated to a complete basis.", "thermal_terms": "An ideal gas at 1 bar, of rigid rotors with PBE0-D3(BJ)'s unscaled harmonic vibrations. The entropy of modes under about 100 cm⁻¹ is damped by Grimme's formula. Only one conformer counts, so entropies and free energies of floppy molecules are rough. All the methods share these terms, and the spin–orbit shift.", "charges_and_bond_orders": "Intrinsic charges and spin populations come from the DFT code's own form of intrinsic atomic orbitals, and bond orders are Wiberg–Mayer indices in similar orbitals.", "spin_orbit_coupling": "Its shift is that of self-consistent two-component PBE0, in a triple-zeta basis with spin–orbit core potentials on heavy atoms. A light degenerate radical has its first-order lowering instead, and a free F, Cl or Br atom has its hydride's shift plus that lowering (an atom's from the DFT code's built-in PBE atom)."}, "check_against_measurements": "On 20 measured enthalpies of splitting dimers (halides of Li, Na, K, Al, Ga, In, Sn and Fe, and Al2Me6), ωB97M-V is off by a mean of 5 kJ/mol (3.1%), and passes the marks that were set beforehand. Its changes between like molecules are 14% off, and 28 of the 28 clear ones have the right sign. The other methods' mean errors are PBE0-D3(BJ) 3.7%, r²SCAN-D4 3.7%, ωB97M(2) 2.9%, CCSD(T) 1.5% on 12. CCSD(T)'s leaves out 2 cases with a free Cu atom or opposed spins, withheld by a rule made after this check showed that such values can be far off.", "check_of_the_search": "Of 139 random reactions that were searched again, with 2.5 times the effort and other random starts, 0 of 263 species and 2 of 32 saddles came out over 4 kJ/mol lower. The largest fall in a barrier was 41 kJ/mol (13%). The reaction enthalpies moved by a mean of 0.1 kJ/mol (0.04%). That leaves out 1 whose repeat hadn't ended.", "products_less_reactants": {"enthalpy_at_298_K_kJ_per_mol": {"ωB97M-V": 65.1, "PBE0-D3(BJ)": 74.9, "r²SCAN-D4": 68.9, "ωB97M(2)": 63.9, "CCSD(T)": 64.8}, "agreement": "The 5 values agree on its sign. They span 11 kJ/mol, or 17% of ωB97M-V's.", "its_parts_kJ_per_mol": {"ωB97M-V electronic energy": 67.7, "spin–orbit shift": -0.3, "PBE0-D3(BJ) zero-point energy": -0.9, "heating to 298 K": -1.4}, "PBE0-D3(BJ)_entropy_at_298_K_J_per_mol_K": 123, "ωB97M-V_Gibbs_energy_at_1_bar_kJ_per_mol": {"298 K": 28, "500 K": 1, "700 K": -27}, "D3(BJ)_dispersion's_part_of_PBE0's_value_kJ_per_mol": 11.1}, "ceilings_on_the_rate": {"method": "A rough ceiling, as no path was searched: the equilibrium constant, times the rate at which the two products would rejoin if every collision of hard spheres 5 Å across did so, and at most kT/h. A barrier to rejoining, a change of spin or the need to line up makes the real rate lower, perhaps by powers of ten. It's the forward rate alone, in the high-pressure limit, so a small molecule at a reactor's pressure can be far slower, and a surface far faster. The rates aren't checked against measurements, and an error of 10 kJ/mol changes one 8-fold at 300 °C. The methods share their entropies, whose error can be tenfold too, and isn't in the spread.", "200 °C": {"log10_of_the_rate_per_s": {"ωB97M-V": 8.8, "PBE0-D3(BJ)": 7.7, "r²SCAN-D4": 8.4, "ωB97M(2)": 8.9, "CCSD(T)": 8.8}, "spread_across_methods_in_powers_of_ten": 1.2, "in_ωB97M-V": {"set_by": "the products' parting", "ΔH_kJ_per_mol": 64, "log10_of_the_prefactor_of_exp(−ΔH/RT)_per_s": 15.8}}, "300 °C": {"log10_of_the_rate_per_s": {"ωB97M-V": 10.1, "PBE0-D3(BJ)": 9.2, "r²SCAN-D4": 9.7, "ωB97M(2)": 10.2, "CCSD(T)": 10.1}, "spread_across_methods_in_powers_of_ten": 1.0, "in_ωB97M-V": {"set_by": "the products' parting", "ΔH_kJ_per_mol": 63, "log10_of_the_prefactor_of_exp(−ΔH/RT)_per_s": 15.8}}, "400 °C": {"log10_of_the_rate_per_s": {"ωB97M-V": 11.0, "PBE0-D3(BJ)": 10.2, "r²SCAN-D4": 10.7, "ωB97M(2)": 11.1, "CCSD(T)": 11.0}, "spread_across_methods_in_powers_of_ten": 0.8, "in_ωB97M-V": {"set_by": "the products' parting", "ΔH_kJ_per_mol": 62, "log10_of_the_prefactor_of_exp(−ΔH/RT)_per_s": 15.8}}}, "species": [{"species": "[GaI]2", "name": "gallium monoiodide dimer", "formula": "Ga2I2", "spin": "singlet", "starts_relaxed": {"by the learned potential": 48, "by DFT, until clearly higher": 3}, "in_PBE0-D3(BJ)": {"bonds_to_the_centre": [{"ligand": "I", "count": 2, "binds": "bridging", "distances_Å": {"Ga–I": [2.881, 2.882]}, "sum_of_those_bonds'_orders": 1.31, "ligand's_intrinsic_charge_e": -0.18}], "angles_degrees": {"I–Ga–I": [93]}, "distance_between_the_centres_Å": 3.969, "bond_order_between_the_centres": 0.05, "centre's_charge_e": {"intrinsic": 0.18, "Bader": 0.58}, "dipole_moment_D": 0.15, "highest_filled_level_eV": -6.43, "orbital_gap_eV": 4.47, "zero_point_energy_kJ_per_mol": 3.5, "entropy_at_298_K_J_per_mol_K": 397, "strongest_harmonic_infrared_bands_[cm⁻¹,km/mol]": [[143, 87]], "atoms_Å": "Ga 0.000 0.000 0.000; I 2.357 0.546 -1.567; Ga 1.851 -1.946 -2.923; I -0.606 -2.393 -1.488"}}, {"species": "GaI", "name": "gallium monoiodide", "formula": "GaI", "spin": "singlet", "spins_tried": ["singlet", "triplet"], "starts_relaxed": {"by the learned potential": 14, "by DFT, until clearly higher": 2}, "in_PBE0-D3(BJ)": {"bonds_to_the_centre": [{"ligand": "I", "count": 1, "distances_Å": {"Ga–I": 2.59}, "bond_order": 1.25, "relaxed_force_constant_N_per_m": 119, "ligand's_intrinsic_charge_e": -0.23}], "centre's_charge_e": {"intrinsic": 0.23, "Bader": 0.55}, "dipole_moment_D": 2.66, "highest_filled_level_eV": -7.06, "orbital_gap_eV": 5.15, "zero_point_energy_kJ_per_mol": 1.3, "entropy_at_298_K_J_per_mol_K": 260, "strongest_harmonic_infrared_bands_[cm⁻¹,km/mol]": [[212, 44]], "atoms_Å": "Ga 0.000 0.000 0.000; I -2.137 0.690 1.290"}}], "notes_on_the_results": {"remarks": ["The dimer is bridged by 2 I."]}, "run_times": ["search over shapes, conformers and spins, with the learned potential OrbMol-v2, 2 runs (2 to 4 atoms): 12 to 21 s each on 4 vCPUs (AMD EPYC).", "PBE0-D3(BJ) relaxations and vibrations, in the DFT code, 2 runs (2 to 4 atoms): 75 to 472 s each on 4 vCPUs (AMD EPYC).", "single points in four functionals, with PBE0's charges and bond orders, in the DFT code, 2 runs (2 to 4 atoms): 31 to 152 s each on 4 vCPUs (AMD EPYC).", "PBE0 single points without and with spin–orbit coupling, in the DFT code, 2 runs (2 to 4 atoms): 7 to 13 s each on 4 vCPUs (AMD EPYC).", "CCSD(T) in a triple-zeta basis, and MP2 in a quadruple-zeta one, in the DFT code (4 atoms): 25 s on 16 vCPUs (AMD EPYC).", "CCSD(T) in a triple-zeta basis, and MP2 in a quadruple-zeta one, in the DFT code (2 atoms): 10 s on 4 vCPUs (AMD EPYC)."]}